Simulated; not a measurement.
{"formula": "La2IrGe2", "space_group": "C2/m", "property": "Bader charges", "method": {"name": "r²SCAN, with Bader's analysis of the density", "program": "our DFT code", "known_error": "In our tests on over 100 crystals, our DFT code's and VASP's mean charges of an element differed by 0.01 e in the median, and by about 0.3 e at most, in perchlorates, where our DFT code's match a calculation with all the electrons."}, "notes": ["Sites are numbered by element in the order of the structure's list, and are given only where an element's atoms differ by 0.05 e or more.", "A Bader charge is not an oxidation state: in a salt it's usually smaller, and in an alloy it also counts how the atoms share the space.", "Our own script averages the atoms' charges, and gives any maximum of the density on a bond between two like atoms of a non-metal or metalloid to those atoms.", "Electrons between the atoms, as in an electride, count as an atom's unless the density has a maximum there.", "The values leave out spin–orbit coupling."], "structure": {"cell": {"a": 11.289, "b": 4.32, "c": 11.306, "beta": 118.04}, "sites": [["La", "4i", 0.0977, 0, 0.391], ["La", "4i", 0.2931, 0, 0.8566], ["Ir", "4i", 0.4481, 0, 0.1945], ["Ge", "4i", 0.0465, 0, 0.9179], ["Ge", "4i", 0.3874, 0, 0.3849]], "relaxed_in": "r²SCAN", "starting_structure": "a calculated one from the Alexandria database"}, "values": {"mean_charges_e": {"La": 1.49, "Ir": -1.42, "Ge": -0.78}, "charges_of_unlike_sites_e": {"La1": 1.41, "La2": 1.58, "Ge1": -0.54, "Ge2": -1.03}, "mean_basin_volumes_Å3": {"La": 23.0, "Ir": 26.7, "Ge": 24.4}}, "ground_state": {"method": "r²SCAN", "program": "our DFT code", "energy_above_hull_meV_per_atom": 0, "magnetic_order": "none"}, "run_times": {"this_property": ["Our DFT code, r²SCAN single point with Bader charges (10 atoms, 450 k-points): 25 s on 16 vCPUs (AMD EPYC)."]}}